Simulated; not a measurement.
{"formula": "RbMnHP3O10", "space_group": "C2", "property": "effective masses", "method": {"name": "r²SCAN+U without spin–orbit coupling or phonons, as the bare bands' conductivity masses, averaged over each edge's carriers at 300 K", "program": "The DFT code and BoltzTraP2 26.3.1"}, "notes": ["A carrier's mass is the harmonic mean over directions.", "The distance to the next band is the least at one k-point, among the states within 0.1 eV of the edge.", "A density-of-states mass is that of one band with both spins which would hold as many carriers.", "The moments are held in their order, which a real crystal may have lost at 300 K. Another order, even of nearly the same energy, can halve or double a heavy mass.", "Values are capped at 50 mₑ. A heavier mass is only rough, and the interpolation's noise can make it far too light.", "These masses can depend strongly on the U, and with the same U two codes differed by a quarter in one of our tests. Real carriers in such a crystal may hop as small polarons, which are left out.", "Coordinates of k are in the reciprocal axes of the conventional cell.", "The remaining notes are on the crystal's structure and ground state.", "In our tests on oxides, the gap in r²SCAN with a U missed measured ones by 0.5 eV on average, and was about as often too wide as too narrow.", "r²SCAN+U can choose the wrong magnetic order, or give one to a crystal that really has none."], "caution": "Some of these results are doubtful; see the notes after them.", "values": {"electron_mass_mₑ": 1.1, "electron_masses_by_direction_mₑ": {"along c": 0.71, "along b": 0.8, "normal to the bc plane": "over 50"}, "electron_density_of_states_mass_mₑ": 1.5, "effective_density_of_conduction_states_at_300_K_per_cm3": 4.5e+19, "conduction_bottom_at": "zone-boundary point k = (1, 0, 0)", "distance_to_the_next_conduction_band_of_its_spin_eV": 0.87, "distance_to_the_conduction_bottom_of_the_other_spin_eV": 2.51, "hole_mass_mₑ": 4.5, "hole_masses_by_direction_mₑ": {"at 23° from the normal to the ab plane": 2.8, "along b": 5.6, "at 6° from [10−1]": 8.0}, "hole_density_of_states_mass_mₑ": 2.6, "effective_density_of_valence_states_at_300_K_per_cm3": 1e+20, "valence_top_at": "Γ", "distance_to_the_next_valence_band_of_its_spin_eV": 0.2, "distance_to_the_valence_top_of_the_other_spin_eV": 1.01}, "structure": {"cell": {"a": 12.282, "b": 8.573, "c": 8.877, "beta": 107.04}, "sites": [["Rb", "4c", 0.2366, 0, 0.2634], ["Mn", "2a", 0, 0.3347, 0], ["Mn", "2b", 0, 0.8438, 0.5], ["H", "2a", 0, 0.7545, 0], ["H", "2b", 0, 0.2625, 0.5], ["P", "4c", 0.0303, 0.6215, 0.2291], ["P", "4c", 0.073, 0.1273, 0.7344], ["P", "4c", 0.235, 0.4368, 0.2885], ["O", "4c", 0.0071, 0.9968, 0.3459], ["O", "4c", 0.0308, 0.6808, 0.657], ["O", "4c", 0.0409, 0.492, 0.8705], ["O", "4c", 0.0495, 0.1718, 0.8862], ["O", "4c", 0.0641, 0.7478, 0.1311], ["O", "4c", 0.0751, 0.2613, 0.6228], ["O", "4c", 0.1474, 0.5488, 0.3403], ["O", "4c", 0.1703, 0.3266, 0.1647], ["O", "4c", 0.1872, 0.8713, 0.5636], ["O", "4c", 0.1998, 0.0565, 0.7935]], "relaxed_in": "r²SCAN+U (U = 1.7 eV on Mn)", "starting_structure": "a calculated one from the Materials Project"}, "ground_state": {"method": "r²SCAN+U", "program": "dft", "energy_above_hull_meV_per_atom": 0, "magnetic_order": "ferromagnetic", "kind_of_order_is_decided_in_this_method": false}, "notes_on_the_results": {"notes": ["Electrons, whose edge lies at the zone-boundary point k = (1, 0, 0): 0.71 mₑ along c, 0.80 along b and 95 normal to the bc plane, with a harmonic mean of 1.13. Their density-of-states mass, that of one band with both spins which would hold as many carriers as all their valleys do, is 1.48 mₑ. At the edge's own wavevector, the next band of its spin lies 1.05 eV higher. Among the states within 0.1 eV of the edge, that vertical distance falls to about 0.87 eV. The other spin's edge lies about 2.51 eV higher.", "The gap of these bands, 1.22 eV, is well under HSE06's, 2.85, but HSE06 can overstate the gaps of such compounds, so either may be the nearer.", "The remaining notes are on the crystal's structure and ground state.", "The magnetic order is undecided, since the lowest states are too close to rank with confidence.", "The gap depends on the order: in r²SCAN+U and on the same k-points, another state, with opposed spins and no net moment, has a gap that is 0.08 eV wider."], "on_the_method": {"known_error": "We have no test on magnets or on bands as narrow as its holes', whose masses depend strongly on the functional and the U, and whose real carriers often hop as small polarons."}}, "run_times": {"this_property": ["r²SCAN+U single point with band energies, 5 runs (32 atoms, 96 k-points, spin-polarised): from 62 s (bands at 46 k-points) to 4.1 min (bands at 258 k-points) on 16 vCPUs (AMD EPYC), summing to 15 min.", "BoltzTraP2, band interpolation and Boltzmann transport (32 atoms, 3 bands, 552 irreducible k-points): 4 s on 4 vCPUs (AMD EPYC).", "Together these used 4.0 vCPU-hours."]}}